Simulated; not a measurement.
{"formula": "Cr5Se8", "space_group": "C2/m", "property": "orbital make-up of the electronic states", "method": {"name": "r²SCAN, with Löwdin's projections of the states", "program": "our DFT code", "known_error": "In our tests on 61 crystals, our DFT code and VASP agreed within 0.05 eV on a centre and 1 point on a share nine times in ten, but another choice of orbitals often changes a share by 10 to 60% of itself, and typically moves a centre by 0.1 eV, or by 0.3 for an early metal's d and 0.7 for a metal's p."}, "notes": ["Our DFT code projects the states on free atoms' orbitals, made orthogonal by Löwdin's method, and our own script averages over energy, so counts and shares are approximate.", "A shell's centre is the mean energy of the middle 80% of its filled states, over all its element's atoms, and its marks are the means around their 10% and 90% points. Its count includes its share of the bonds, so a formally empty shell has one too.", "Energies are from the Fermi level, and states are counted down to −17 eV. A shell may have gaps between its marks, so its centre is a mean and needn't be a level. Weight in a distant band can pull a mark far out, and the centre too.", "Densities of states are of both spins, and are converged to about 5%, except beside narrow peaks and in dips. Those at the Fermi level are averaged over about 0.1 eV, so beside a steep edge they take in its tail.", "The rest of the states lies in shells that aren't named, such as most elements' outer s, or in no orbital, as between the atoms. Most metals' empty p shells aren't projected on, so their neighbours' counts and shares take in part of that weight.", "These states are calculated without spin–orbit coupling, which would split Se 4p.", "The remaining notes are on the crystal's structure and ground state.", "Without a U, r²SCAN can turn an insulating sulfide or selenide with moments into a metal, as r²SCAN did GaV₄S₈ in our tests, though most such metals had no gap in HSE06 either.", "r²SCAN can give a metal moments that are too large, or that the real one lacks, and can choose the wrong order.", "r²SCAN's large moments on Cr made several metals' volumes over 5% too large in our tests."], "values": {"filled_shells": {"Cr 3d": {"electrons_per_atom": 4.8, "centre_eV": -2.18, "lower_mark_eV": -4.8, "upper_mark_eV": -0.8}, "Se 4p": {"electrons_per_atom": 4.5, "centre_eV": -2.89, "lower_mark_eV": -4.9, "upper_mark_eV": -0.9}}, "states_at_the_fermi_level_per_eV_per_atom": 0.29, "mean_states_per_eV_per_atom_in_ranges_from_the_fermi_level": {"−1.5 to 0 eV": 0.77, "−0.3 to 0 eV": 0.35, "0 to 0.3 eV": 0.23, "0 to 1.5 eV": 0.19}, "shares_at_the_fermi_level_percent": {"Se 4p": 62, "Cr 3d": 34, "the rest": 4}, "states_at_the_fermi_level_per_eV_per_atom_of_its_element": {"Cr 3d": 0.25, "Se 4p": 0.29}}, "structure": {"cell": {"a": 11.695, "b": 7.244, "c": 8.51, "beta": 132.38}, "sites": [["Cr", "2a", 0, 0, 0], ["Cr", "4h", 0, 0.2702, 0.5], ["Cr", "4i", 0.2693, 0, 0.0095], ["Se", "4i", 0.0225, 0, 0.3226], ["Se", "4i", 0.4549, 0, 0.6672], ["Se", "8j", 0.2127, 0.241, 0.1694]], "relaxed_in": "r²SCAN", "starting_structure": "a calculated one from the Materials Project"}, "ground_state": {"method": "r²SCAN", "program": "our DFT code", "energy_above_hull_meV_per_atom": 4, "magnetic_order": "ferromagnetic"}, "notes_on_the_results": {"notes": ["Within 1.5 eV of the Fermi level the density of states, per eV and atom and averaged over about 0.1 eV, is highest (1.17) at the lower end of that range. Within 1.5 eV of the Fermi level it is lowest (0.040) at +0.50 eV."]}, "run_times": {"this_property": ["Our DFT code, r²SCAN single point with density of states (13 atoms, 7×7×7 k-mesh, 12×12×12 k-mesh for the density of states, spin-polarised): 2.9 min on 16 vCPUs (AMD EPYC)."]}}